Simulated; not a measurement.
{"formula": "ZnGeN2", "space_group": "Pna2_1", "property": "point defect", "of": {"defect": "interstitial H"}, "method": {"name": "HSE06 supercell at one k-point, with the atoms held where r²SCAN left them after a search in PBEsol, and corrected for its size", "program": "VASP 6.6.1, with our DFT code for the band gap and the permittivities, and pydefect 0.10.1 for the correction", "known_error": "Hydrogen's levels were 0.09 eV from measured ones on average in eight semiconductors, though in wide gaps it came out deep where a shallow state is also seen."}, "notes": ["Charges from +1 to −1 were calculated, in a supercell of 64 atoms whose images lie 9.9 Å apart. There, at one k-point, VASP relaxed twelve defect structures with PBEsol, and then, with r²SCAN, the best at each charge that the defect held. A relaxation stops, often at its first step in the second functional, once it is predicted to gain under 4 meV more in the first or 8 meV in the second, and that gain is counted. One that runs out of steps may have up to 50 meV left. The size correction (after Kumagai and Oba) uses a static permittivity of 9.6 to 10.5 by axis.", "Only a few of its possible places were calculated, so a lower one may have been missed. Only the nearest neighbours are listed, so longer bonds may be left out.", "The remaining notes are on the crystal's structure and ground state.", "The gap in r²SCAN is typically 20 to 30% too narrow, by our tests."], "caution": "Some of these results are doubtful; see the notes after them.", "values": {"host_band_gap_eV": 3.25, "stable_charges": [1, -1], "transition_levels": [{"charges": "+1/-1", "above_valence_band_eV": 3.08, "below_conduction_band_eV": 0.17}]}, "structure": {"cell": {"a": 5.447, "b": 6.425, "c": 5.187}, "sites": [["Zn", "4a", 0.0837, 0.1245, 0], ["Ge", "4a", 0.0766, 0.6254, 0.0009], ["N", "4a", 0.0661, 0.61, 0.3596], ["N", "4a", 0.0979, 0.1403, 0.393]], "relaxed_in": "r²SCAN", "starting_structure": "a measured one from the Crystallography Open Database"}, "ground_state": {"method": "r²SCAN", "program": "our DFT code", "energy_above_hull_meV_per_atom": 0, "magnetic_order": "none"}, "notes_on_the_results": {"notes": ["VASP then ran HSE06 on three of the defect's structures and on the perfect cell, with the atoms held. Those are the states that were stable in r²SCAN or might become so, and the hybrid hasn't tested any other charge. The valence-band top is the perfect cell's highest level, moved by r²SCAN's step from its k-point to the true top, and the gap of 3.3 eV is HSE06's by our DFT code.", "As the Fermi level rises through the gap, the defect's charge goes from +1 to −1. (+1/−1) lies 3.08 eV above the valence-band top and 0.17 eV below the conduction-band bottom. It takes more than one electron at once (negative U), and there the charge 0 lies 0.15 eV higher by a hydrogen-like estimate.", "Counting from the valence-band top, the study from r²SCAN's energies, in the same gap, has (+1/−1) at 3.01 eV.", "At a charge of +1, it has 1 N at 1.02 Å. At a charge of −1, it has 2 Ge at 1.74 to 1.86 Å and 1 Zn at 1.91 Å.", "HSE06 often makes so wide a gap too narrow, by a few tenths of an eV or, in the widest, by over 2 eV, so levels may lie further from one edge or both than is given, and one just inside the true gap may be missed."]}, "run_times": {"this_property": ["Our DFT code, r²SCAN single point (16 atoms, 54 k-points): 8 s on 4 vCPUs (AMD EPYC).", "Our DFT code, HSE06 single point (16 atoms, 54 k-points): 57 s on 16 vCPUs (Intel Xeon).", "Our DFT code, r²SCAN single point with band energies (16 atoms, 108 k-points, bands at 4 k-points): 30 s on 4 vCPUs (Intel Xeon).", "Our DFT code, r²SCAN DFPT Γ-point phonons, permittivity and Born charges with their ground state (16 atoms, 96 k-points, 800-point k-mesh for the field's response in a reduced basis): 14 min on 16 vCPUs (AMD EPYC).", "pydefect, finite-size charge corrections, 14 runs: 2 s each on 4 vCPUs (AMD EPYC), summing to 28 s.", "Its runs, timed or not, include those on the perfect crystal, and the semilocal search for the defect's structures."]}}